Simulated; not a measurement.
{"formula": "CsSCN", "space_group": "Pnma", "property": "relaxed structure and ground state", "method": {"name": "optB86b-vdW", "program": "VASP 6.6.1", "in_general": "The crystal is relaxed with density functional theory in VASP, a plane-wave PAW code, using optB86b-vdW, a nonlocal van der Waals functional, with spin. DFT starts from a learned potential's guess (PET-MAD or PET-OMat) where that lies near the starting structure, and from the starting structure too where the guess goes far. A few collinear magnetic orders are tried wherever a moment survives, and the relaxation keeps the starting symmetry unless such an order lowers it. All this is at 0 K, for perfectly ordered crystals, without zero-point energy, spin–orbit coupling or a Hubbard U. VASP gives the energies, forces and stresses, and our own optimiser moves the atoms and the cell, with the stress corrected for the finite cutoff."}, "values": {"volume_Å3_per_atom": 25.59, "density_g_per_cm3": 3.1, "formation_energy_eV_per_atom": -0.536, "band_gap_eV": 4.24, "least_direct_gap_eV": 4.24, "magnetic_order": "none"}, "structure": {"cell": {"a": 7.924, "b": 6.201, "c": 8.331}, "sites": [["Cs", "4c", 0.1763, 0.25, 0.1083], ["C", "4c", 0.169, 0.25, 0.5599], ["N", "4c", 0.2847, 0.25, 0.469], ["S", "4c", 0.0139, 0.25, 0.6903]], "relaxed_in": "optB86b-vdW", "starting_structure": "a calculated one from the Materials Project", "before_relaxation": {"space_group": "Pnma", "cell": {"a": 8.129, "b": 6.44, "c": 8.51}, "sites": [["Cs", "4c", 0.1805, 0.25, 0.1048], ["C", "4c", 0.1735, 0.25, 0.5589], ["N", "4c", 0.285, 0.25, 0.4678], ["S", "4c", 0.0241, 0.25, 0.6874]]}}, "notes_on_the_results": {"notes": ["Relaxed CsSCN: space group Pnma, 16 atoms in the primitive cell, 25.59 Å³ per atom, 3.10 g/cm³", "Neighbours: Cs has 4 N (1 at 3.13, 1 at 3.17 and 2 at 3.33 Å), 2 C at 3.36 Å and 4 S (1 at 3.65, 1 at 3.71 and 2 at 3.83 Å) [1 more C at 3.76 Å]. C has 1 N at 1.19 Å, 1 S at 1.64 Å (N–C–S 178°) and 2 Cs at 3.36 Å. N has 1 C at 1.19 Å and 4 Cs (1 at 3.13, 1 at 3.17 and 2 at 3.33 Å). S has 1 C at 1.64 Å and 4 Cs (1 at 3.65, 1 at 3.71 and 2 at 3.83 Å).", "Formation energy: −0.536 eV per atom, from bcc Cs (space group Im-3m), graphite (space group P6_3/mmc), N₂ molecules and orthorhombic S₈ (space group Fddd).", "Magnetism: no moments survive from a start with parallel spins.", "Band gap (optB86b-vdW): 4.24 eV, direct, at a point near k = (0, 0.19, 0.5). The valence bands are as high at a point near k = (0, 0, 0.42), to within 0.01 eV. Here k is in the reciprocal axes of the conventional cell."]}, "run_times": {"this_calculation": ["VASP, optB86b-vdW single point, 2 runs (16 atoms): 57 s (3×3×3 k-mesh, spin-polarised, light settings) and 65 s (48 k-points) on 32 vCPUs (Intel Xeon).", "The learned potential PET-OMat, finite-difference Hessian to precondition DFT's relaxation (16 atoms): 10 s on 4 vCPUs (Intel Xeon).", "VASP, optB86b-vdW relaxation (16 atoms, 3×3×3 k-mesh, 5 steps): 3.1 min on 32 vCPUs (AMD EPYC).", "VASP, optB86b-vdW single point with band energies (16 atoms, 24 k-points, bands at 54 k-points): 1.9 min on 32 vCPUs (Intel Xeon).", "Together these used 3.8 vCPU-hours."]}}